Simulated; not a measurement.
{"formula": "Sr2EuCu2GaO7", "space_group": "Ima2", "property": "lattice thermal conductivity", "of": {"temperature_K": 600}, "method": {"name": "the phonons' Boltzmann equation with three-phonon, four-phonon and isotope scattering but none by spins, and wave-like tunnelling between branches, on forces from r²SCAN", "program": "The DFT code, phono3py 4.13 and FourPhonon 1.3, with our own scripts for the force constants", "known_error": "In our test of r²SCAN near 300 K on 7 crystals with such strongly damped phonons, it was typically a factor of 1.4 from the measured value, and mostly too low. None of those was a metal or a magnet, or held hydrogen."}, "notes": ["The crystal is taken as perfectly ordered, and any mixing of its elements on one kind of site, as in a solid solution, would usually lower the conductivity, and greatly if their masses differ widely.", "The conductivity is a mean over directions, for the perfect lattice as it is at 0 K, whether or not that survives to this temperature.", "The force constants were fitted to the forces in 70 randomly displaced supercells, without the long-range forces of Born charges, for which the crystal's gap in r²SCAN is too narrow.", "The strongest bonds set the cubic forces' share, which says little of a loosely held atom.", "The carriers' medians are weighted by the heat that each mode carries, and that of the free path needn't be the product of the other two. These medians follow whichever modes still carry the heat, so more scattering can raise them.", "Branches are counted from the lowest at each wavevector.", "The phonons' mesh has 294 wavevectors, and a listed mode's share of the heat is that of all its equivalent wavevectors together. The modes nearest Γ also stand for the longer waves that the mesh misses, so their shares, and those of the lowest frequencies, depend on the mesh.", "Tunnelling between branches is in the conductivity, and is left out of the shares of the heat and of the medians.", "The heat capacity and the diffusivity too are the vibrations' alone.", "Wavevectors q are in the reciprocal axes of the conventional cell. After ≡ comes the shortest equivalent one.", "The remaining notes are on the crystal's structure and ground state.", "r²SCAN puts Eu's filled 4f levels too high, which narrows the gap of a compound of divalent Eu or closes it, and its volume can be 5% too small. It also binds trivalent Eu too weakly, by about 0.6 eV for each Eu atom beyond its usual error, in our test against measurement.", "Beside the open 4f shell of trivalent Ce, Eu or Yb, the gap in r²SCAN usually opens at the 4f levels, and was 4 to 8 times too narrow in our tests on five oxides.", "r²SCAN can choose the wrong magnetic order, or give one to a crystal that really has none."], "caution": "Some of these results are doubtful; see the notes after them.", "values": {"conductivity_W_per_m_K": 1.9, "conductivity_by_axis_W_per_m_K": {"a": 1.5, "b": 2.0, "c": 2.3}, "isotopically_pure_conductivity_W_per_m_K": 1.9, "conductivity_in_100_nm_grains_W_per_m_K": 1.8, "conductivity_by_axis_within_one_100_nm_grain_W_per_m_K": {"a": 1.2, "b": 1.9, "c": 2.1}, "frequency_below_which_heat_is_carried_in_100_nm_grains_cm-1": {"50%": 71, "90%": 386}, "percent_of_heat_by_the_lowest_three_branches_in_100_nm_grains": 49, "lattice_thermal_diffusivity_mm2_per_s": 0.64, "isochoric_heat_capacity_MJ_per_m3_K": 3.0, "heat_carriers": {"median_free_path_nm": 6.9, "median_speed_km_per_s": 2.7, "median_lifetime_ps": 2.6, "percent_of_heat_capacity_that_carries_half_the_heat": 0.99}, "frequency_below_which_heat_is_carried_cm-1": {"50%": 64, "90%": 340}, "percent_of_heat_by_frequency_cm-1": {"0 to 50": 34, "50 to 100": 32, "100 to 150": 6, "150 to 200": 5, "200 to 250": 7, "250 to 300": 4, "300 to 350": 2, "350 to 400": 1, "400 to 450": 2, "450 to 500": 2, "over 500": 4}, "percent_of_heat_by_branch": {"1": 17, "2": 21, "3": 16, "4": 4, "5": 5, "6": 1, "7 to 78": 35}, "modes_that_carry_the_most_heat": [{"branch": 3, "at": "q = (1/3, 0, 0)", "equivalent_wavevectors": 2, "frequency_cm-1": 26, "speed_km_per_s": 5.3, "lifetime_ps": 21, "percent_of_heat": 3.4}, {"branch": 3, "at": "q = (1/3, 0, 1/7)", "equivalent_wavevectors": 4, "frequency_cm-1": 57, "speed_km_per_s": 5.1, "lifetime_ps": 4.6, "percent_of_heat": 2.6}, {"branch": 2, "at": "q = (1/3, 0, 0)", "equivalent_wavevectors": 2, "frequency_cm-1": 14, "speed_km_per_s": 3.1, "lifetime_ps": 40, "percent_of_heat": 2.2}, {"branch": 2, "at": "q = (1/3, 1/7, 1/7)", "equivalent_wavevectors": 8, "frequency_cm-1": 44, "speed_km_per_s": 2.9, "lifetime_ps": 6.7, "percent_of_heat": 2.2}, {"branch": 1, "at": "q = (1/3, 0, 0)", "equivalent_wavevectors": 2, "frequency_cm-1": 14, "speed_km_per_s": 3.0, "lifetime_ps": 42, "percent_of_heat": 2.1}, {"branch": 2, "at": "q = (1/3, 1/7, 0)", "equivalent_wavevectors": 4, "frequency_cm-1": 32, "speed_km_per_s": 3.2, "lifetime_ps": 8.5, "percent_of_heat": 1.9}, {"branch": 3, "at": "q = (1/3, 1/7, 0)", "equivalent_wavevectors": 4, "frequency_cm-1": 54, "speed_km_per_s": 4.3, "lifetime_ps": 4.6, "percent_of_heat": 1.9}, {"branch": 3, "at": "q = (0, 0, 1/7)", "equivalent_wavevectors": 2, "frequency_cm-1": 52, "speed_km_per_s": 5.3, "lifetime_ps": 4.7, "percent_of_heat": 1.8}], "heat_capacity_weighted_anharmonic_linewidth_percent_of_frequency": 5.9, "cubic_forces_at_classical_thermal_displacements_percent_of_harmonic": 27, "four_phonon_percent_of_heat_carrying_phonons_scattering": 15, "tunnelling_percent_of_conductivity": 31}, "structure": {"cell": {"a": 22.982, "b": 5.494, "c": 5.392}, "sites": [["Sr", "8c", 0.1516, 0.0158, 0], ["Eu", "4a", 0, 0, 0.0028], ["Cu", "8c", 0.0735, 0.5009, 0.0031], ["Ga", "4b", 0.25, 0.5701, 0.9616], ["O", "4b", 0.25, 0.6199, 0.6133], ["O", "8c", 0.0643, 0.2485, 0.2519], ["O", "8c", 0.067, 0.7502, 0.7536], ["O", "8c", 0.1766, 0.0436, 0.5255]], "relaxed_in": "r²SCAN", "starting_structure": "a calculated one from the Materials Project"}, "ground_state": {"method": "r²SCAN", "program": "dft", "energy_above_hull_meV_per_atom": 0, "magnetic_order": "ferrimagnetic"}, "notes_on_the_results": {"notes": ["The forces are those of the ferrimagnetic state that was calculated, at 0 K. Its spins then have less symmetry than the crystal, so the fit averages the force constants over their domains, and misses the harmonic forces by 1.6%. Heat that the spins carry is left out, and so is their scattering of phonons. That scattering would lower the lattice's part, above all where the spins are disordered. In our test at 300 K, MnF₂, MnO and MnTe, and NiO and Fe₂O₃ with a U, came out at 0.7 to 1.4 times their measured conductivities, but Cr₂O₃ at 3.4 times.", "The conductivity would be 13% higher without four-phonon scattering, and unchanged in the relaxation-time approximation.", "Our own correction for the longest sound waves, which phono3py's mesh samples poorly, gives 7% of the conductivity.", "The grains' walls are taken to scatter every phonon. The conductivity in grains includes 0.61 W/(m K) of tunnelling, which was calculated again with the walls' scattering added to the modes' widths. The values by axis within one grain include tunnelling.", "Tunnelling isn't calculated again for the mean values without four-phonon scattering and with one isotope of each element, but is held at 0.61 W/(m K).", "By the fitted force constants, the lowest optical mode at Γ is 77 cm⁻¹, moving the atoms mostly along c, with 79% of its kinetic energy on Sr and 15% on Cu; and the lowest mode of the waves that double the cell, at the zone-boundary point q = (0, 0, 1) ≡ (1, 0, 0), is 40 cm⁻¹, moving the atoms mostly along c, with 41% of its kinetic energy on Eu, 26% on Cu, 19% on Sr and 14% on O. A mode can be low because its atoms are heavy, so these shares needn't show which atom is held most loosely.", "At 600 K its phonons are strongly damped. Heat then also shifts their frequencies, which is left out, and can change the value by a third or more.", "A separate calculation of its harmonic spectrum, by frozen waves, found no imaginary mode at its own wavevectors.", "The remaining notes are on the crystal's structure and ground state.", "Its Eu has a moment of about 6 μB, which marks it as trivalent, or nearly so. The real trivalent ion has no moment in its ground state, since its orbital moment, which is left out here, cancels its spin. r²SCAN also puts its one empty majority-spin 4f level at or just above the Fermi level, which closes any real gap or makes it far too narrow."]}, "run_times": {"this_property": ["Drawing of randomly displaced supercells: 2 s on 4 vCPUs (Intel Xeon).", "r²SCAN single point, 74 runs (spin-polarised): from 67 s (130 atoms, 2×2×2 k-mesh) to 11 min (130 atoms, 16 k-points) on 16 vCPUs, summing to 5.2 h.", "phono3py and FourPhonon, phonon Boltzmann transport with three-phonon scattering and randomly sampled four-phonon processes, after a fit of force constants to given forces (26 atoms, 294 three-phonon q-points): 11 min on 16 vCPUs (Intel Xeon).", "Together these used 87 vCPU-hours."]}}